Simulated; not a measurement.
{"film": "amorphous In–Zn oxide (In:Zn = 1:5)", "defect": "one added H", "method": "Plane-wave PAW DFT in VASP 6.6.1, with the potentials In_d, Ga_d_GW, Zn, O and H, at 450 eV, in a periodic amorphous cell of about 72 metal atoms, made self-consistent at the one k-point (¼, ¼, ¼). Each run begins with a rough one in PBEsol, which in a charged cell gives a BRMIX warning, as it starts from neutral atoms. Every run is a single point at a structure that r²SCAN relaxed in our DFT code, in a cell that a learned potential had quenched. A defect's structure is a minimum from a search about one site. It needn't be the lowest there, nor its charge the stable one. The cell has one defect for about 100 O, and a uniform background cancels any charge. Its O are matched to the perfect film's by the least movement, which also names any vacant site, and a distance from the defect is from the nearest of that site and its H. r²SCAN and LAK are meta-GGAs, and HSE06 is a screened hybrid. A quadrupole coupling, as NMR sees it, is C_Q = eQV_zz/h, where V_zz is the largest principal value in size of the electric field gradient at the nucleus, with the atoms at rest and no spin. η is that tensor's asymmetry, from 0 to 1, and near 1 the sign of C_Q means little. Q is 2.85783 for ²H, −25.58 for ¹⁷O, 772 for ¹¹⁵In, 107 for ⁷¹Ga and 122 for ⁶⁷Zn, in mb (Pyykkö, Mol. Phys. 116, 1328, 2018), the last good to 8%. The cores are frozen, so their polarisation is left out. The atoms described are any H, any hydroxyl's O, the nearest metal to any H on metal and, where electrons are trapped, the nearby metal or pair of metals whose spheres gain most s electrons in r²SCAN. Beside an H, those must also match the metals that hold the electrons in our DFT code. If that leaves no O or no metal, the most changed one is added, which is that within 4 Å whose 1s level the defect moves most, up or down. In, Ga and Zn count as bonded to O within 2.65, 2.35 and 2.5 Å, and to H within 2.45, 2.2 and 2.25, and H to O within 1.3.", "film's_making": "The film is modelled by 6 cubic, periodic and stoichiometric cells of 150 atoms, with no surface and no hydrogen of their own. A learned potential cooled each from a melt, at 30 K/ps from 1,900 to 700 K, at no pressure. Most compositions were cooled more slowly, but those like this one then tend to crystallise. 2 more of this film's cells were dropped for beginning to crystallise. r²SCAN relaxed the cells to zero pressure, though a cube keeps a shear stress of about 1 GPa, and aged them: it put a vacancy (neutral, and +2) or a proton at each O, or a hydride beside each metal atom, relaxed, undid that and relaxed again, and kept any form that was over 0.04 eV lower with no O–O or metal–metal bond. A wider search can still find lower ones. A sputtered or ALD film isn't made so, and its structure may differ.", "known_errors": "Against PySCF's r²SCAN with all electrons in 11 small molecules, the gradients at In, Ga and Zn were on average 10 to 12% too small with the usual potentials, and 2 to 4% with semicore ones, which free the next s and p shells. With either they were about 4% too small at O, and 3% too large at H. In four cells of amorphous InGaZnO₄, semicore potentials raised In's by 10%, Ga's by 9% and Zn's by 4%. No value here is corrected for that. In five defects' cells with the usual potentials, a cutoff of 600 eV or four k-points moved an element's in r²SCAN by under 1% on average. No larger cell was tried, and no second code has repeated a film.", "lab_check": "Against seven measured couplings of Zn, Ga and O in crystalline oxides and hydroxides, r²SCAN's median miss was 20%, which misses our bar of 15%, LAK's 20% and HSE06's 18%. r²SCAN's were 20 to 26% too small at three Ga, 43% at the one Zn, and up to 17% too large at three O. With semicore potentials, which we tried afterwards, its median miss was 18%. We found none at In or H, or in a film.", "series": "Quadrupole couplings: added H atoms in amorphous In–Zn oxide (In:Zn = 1:5)", "cell": {"name": "cell 2, site 79", "atoms_with_no_defect": "In12 Zn60 O78", "side_Å": 12.24, "film's_density_g/cm³": 5.92}, "charge": "−1", "hydrogen_is": "a hydroxyl", "atoms_within_4_Å_of_the_defect_or_described_below,_by_their_numbers_in_this_cell,_xyz_in_Å": "H 150: 0.00 0.00 0.00; O 136: -0.06 -0.17 0.96; O 121: 0.26 -0.04 -1.81; Zn 70: 1.91 0.85 -0.91; Zn 42: -1.63 -1.34 1.14; Zn 38: -0.08 -1.96 -1.45; Zn 49: 0.53 1.48 1.98; O 109: -2.47 -0.59 -0.52; O 104: 1.38 2.31 0.31; In 8: -1.79 0.90 -1.95; O 128: 2.90 -0.25 0.40; O 79: 1.27 -2.65 -0.28; In 2: 1.83 -1.13 2.18; O 124: -1.35 2.76 -1.09; O 111: -1.39 1.92 2.45; Zn 50: -2.14 2.80 0.80; Zn 13: 3.06 -1.89 -0.65; O 117: -1.11 -3.09 1.77; Zn 54: 0.42 0.20 -3.82; O 85: -1.52 -3.20 -1.52; Zn 34: 0.28 -0.12 4.36", "about_this_form": ["In r²SCAN this form's highest filled level lies over the conduction edge or within 0.3 eV of it, so in a larger cell the band may take its electrons.", "Its H is bonded as at charge +1, and metals nearby trap the two further electrons. Except in Ga-rich films with no In, such forms nearly always lie over their site's form at +1 in HSE06, even with the Fermi level at the conduction edge."], "nuclei": [{"nucleus": "²H of atom 150", "is": "a hydroxyl's H", "neighbours_(and_how_many_O_each_metal_has)": "nearest O at 0.976 and 1.83 Å; its O has Zn at 1.96 Å (4 O), Zn at 2.03 Å (4 O), In at 2.46 Å (4 O)", "C_Q_MHz": {"r²SCAN": 0.256, "LAK": 0.256, "HSE06": 0.259}, "η": {"r²SCAN": 0.07, "LAK": 0.07, "HSE06": 0.07}}, {"nucleus": "¹⁷O of atom 136", "is": "a hydroxyl's O", "neighbours_(and_how_many_O_each_metal_has)": "Zn at 1.96 Å (4 O), Zn at 2.03 Å (4 O), In at 2.46 Å (4 O); H at 0.976 Å", "from_the_defect_Å": 0.98, "in_the_perfect_film": "Zn at 1.97 Å (4 O), Zn at 2.04 Å (4 O), Zn at 2.11 Å (4 O), In at 2.11 Å (5 O)", "moved_from_there_Å": 1.36, "in_the_perfect_film_in_r²SCAN": {"C_Q_MHz": 2.01, "η": 0.19}, "C_Q_MHz": {"r²SCAN": -5.51, "LAK": -5.85, "HSE06": -5.57}, "η": {"r²SCAN": 0.77, "LAK": 0.67, "HSE06": 0.8}}, {"nucleus": "¹¹⁵In of atom 2", "is": "a metal with a share of the trapped electrons", "neighbours": "O at 2.20, 2.20, 2.25 and 2.46 Å; nearest metal Zn at 2.85 Å", "from_the_defect_Å": 3.07, "in_the_perfect_film": "O at 2.11, 2.11, 2.12, 2.17 and 2.29 Å; nearest metal Zn at 2.87 Å", "moved_from_there_Å": 0.53, "s_electrons_gained_in_r²SCAN": 0.16, "in_the_perfect_film_in_r²SCAN": {"C_Q_MHz": 161, "η": 0.59}, "C_Q_MHz": {"r²SCAN": 141, "LAK": -148, "HSE06": 155}, "η": {"r²SCAN": 0.88, "LAK": 0.99, "HSE06": 0.98}}, {"nucleus": "⁶⁷Zn of atom 34", "is": "a metal with a share of the trapped electrons", "neighbours": "O at 1.94, 1.98 and 2.06 Å; nearest metal In at 2.85 Å", "from_the_defect_Å": 4.37, "in_the_perfect_film": "O at 1.91, 1.97, 2.01 and 2.11 Å; nearest metal Zn at 2.88 Å", "moved_from_there_Å": 0.2, "s_electrons_gained_in_r²SCAN": 0.05, "in_the_perfect_film_in_r²SCAN": {"C_Q_MHz": -19.1, "η": 0.38}, "C_Q_MHz": {"r²SCAN": -19.1, "LAK": -18.7, "HSE06": -19.2}, "η": {"r²SCAN": 0.63, "LAK": 0.67, "HSE06": 0.66}}], "other_atoms_within_4_Å": {"columns": "the atom (and its neighbours), its distance from the defect in Å, C_Q in MHz in the perfect film in r²SCAN, the same here in r²SCAN, LAK and HSE06, and η here in r²SCAN", "rows": ["O 121 (InZn3) 1.83 2.15 1.82 1.82 1.86 0.68", "Zn 70 (4 O) 2.28 -8.2 -7.9 -8.0 -8.2 0.29", "Zn 42 (4 O) 2.39 9.0 22.1 22.5 22.6 0.50", "Zn 38 (3 O) 2.44 44.6 46.7 47.7 47.5 0.24", "Zn 49 (4 O) 2.54 -16.9 -17.8 -18.0 -18.2 0.97", "O 109 (InZn3) 2.59 -2.09 -1.86 -1.79 -1.98 0.28", "O 104 (In2Zn2) 2.71 1.68 -1.83 -1.73 -2.00 0.63", "In 8 (5 O) 2.80 127 108 107 113 0.28", "O 128 (InZn3) 2.93 -1.14 -1.40 -1.31 -1.46 0.76", "O 79 (Zn4, was InZn4) 2.95 -1.68 -1.19 -1.20 -1.19 0.89", "O 124 (In2Zn2) 3.26 2.98 3.12 2.95 3.27 0.81", "O 111 (InZn3) 3.41 -2.87 2.58 2.49 2.70 0.85", "Zn 50 (4 O) 3.61 25.1 25.4 25.8 25.8 0.88", "Zn 13 (4 O) 3.66 -31.2 28.6 28.9 28.9 0.44", "O 117 (Zn4) 3.73 2.98 2.69 2.56 2.77 0.33", "Zn 54 (4 O) 3.85 -18.8 -20.0 -20.2 -20.9 0.89", "O 85 (Zn4) 3.86 2.86 2.52 2.40 2.58 0.88"]}, "run_times": ["r²SCAN ground state, with core levels and field gradients, in VASP, 2 runs (150 to 151 atoms): 463 to 544 s each on 16 vCPUs (AMD EPYC, Intel Xeon).", "LAK ground state, with core levels and field gradients, in VASP (151 atoms): 937 s on 16 vCPUs (AMD EPYC).", "HSE06 ground state, with core levels and field gradients, in VASP (151 atoms): 2,592 s on 16 vCPUs (AMD EPYC)."]}